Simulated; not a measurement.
{"formula": "V2Mo4Ge3C3", "space_group": "C2/c", "property": "plasma frequency and Fermi velocity", "method": {"name": "r²SCAN", "program": "The DFT code and BoltzTraP2 26.3.1", "known_error": "In our tests on 28 metals, its plasma frequencies missed the measured ones by 13% in the median and were mostly too high, most of all in the magnets Fe and FeSn, at 1.7 and 2.6 times the measured."}, "notes": ["BoltzTraP2 interpolated the bands from 1357 irreducible k-points. The sums over the Fermi surface are at 300 K, without spin–orbit coupling. The plasma frequency is Drude's, unscreened. All electrons are taken to have one mean free path λ, which isn't calculated. Correlations that make electrons heavier are left out."], "values": {"plasma_frequency_eV": 4.43, "rms_fermi_velocity_1e5_m_per_s": 4.26, "resistivity_times_mean_free_path_1e-16_ohm_m2": 11.1, "lowest_plasma_frequency_eV": 3.72, "highest_plasma_frequency_eV": 4.78, "resistivity_times_mean_free_path_along_best_axis_1e-16_ohm_m2": 9.21, "resistivity_times_mean_free_path_along_worst_axis_1e-16_ohm_m2": 18.1}, "structure": {"cell": {"a": 9.314, "b": 5.383, "c": 12.588, "beta": 104.25}, "sites": [["V", "8f", 0.0567, 0.0856, 0.9135], ["Mo", "8f", 0.1141, 0.4224, 0.0917], ["Mo", "8f", 0.2166, 0.4141, 0.4084], ["Ge", "4e", 0, 0.5992, 0.25], ["Ge", "8f", 0.1589, 0.0762, 0.2493], ["C", "4c", 0.25, 0.25, 0], ["C", "8f", 0.0793, 0.238, 0.5]], "relaxed_in": "r²SCAN", "starting_structure": "a calculated one from the Open Quantum Materials Database"}, "ground_state": {"method": "r²SCAN", "program": "dft", "energy_above_hull_meV_per_atom": 78, "magnetic_order": "none"}, "notes_on_the_results": {"notes": ["The plasma frequency is 4.78 eV along a, 4.73 along b and 3.72 normal to the ab plane, with a root mean square of 4.43. On their own k-mesh, these sums have 0.53 states per eV and atom at the Fermi level.", "The resistivity times λ is 9.21 × 10⁻¹⁶ Ω m² along a, 9.37 along b and 18.1 normal to the ab plane, with a harmonic mean of 11.1."]}, "run_times": {"this_property": ["r²SCAN single point with band energies, 8 runs (24 atoms, 180 k-points): from 35 s (bands at 86 k-points) to 2.8 min (bands at 678 k-points) on 16 vCPUs (Intel Xeon), summing to 12 min.", "BoltzTraP2, band interpolation and Boltzmann transport, 4 runs (24 atoms, 12 bands): from 4 s (199 irreducible k-points) to 14 s (1,357 irreducible k-points) on 4 vCPUs (AMD EPYC), summing to 29 s.", "Together these used 3.1 vCPU-hours."]}}